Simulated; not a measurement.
{"material": "Ta6Ga5", "space_group": "P6_3/mmc (194)", "method": "Plane-wave PAW DFT in our DFT code, on a perfect, fully ordered crystal, which may really be disordered, or stable only at another pressure or temperature. The main method, r²SCAN, relaxed it at 0 K within its space group, and searched its primitive cell for a lower electronic or magnetic state. Its Fermi surface is in r²SCAN, PBEsol, LAK (the meta-GGA of Lebeda, Aschebrock and Kümmel), HSE06 and r²SCAN with spin–orbit coupling, all from that structure and any moments, with no further search. Spin–orbit coupling is left out unless it's named. The interpolated bands were cut into sheets at a row of energies, for a thermal mean at 295 K, and Chambers's formula was summed over the electrons' semiclassical orbits on them, without magnetic breakdown. Except in any section on phonons, the scattering isn't calculated. Every state is assumed to have either the same mean free path λ or the same relaxation time, whose size then cancels from the weak-field Hall coefficient. In r²SCAN, PBEsol, LAK, HSE06 and r²SCAN with spin–orbit coupling the sheets are the program's coarser ones, since the run with the usual ones failed. The Hall tensors for assumed scattering in r²SCAN, PBEsol, LAK, HSE06 and r²SCAN with spin–orbit coupling, at 295 K, and any bands' parts of them, come instead from further runs, in which our own code summed the weak-field limit of Chambers's formula over the sheets' triangles, with no orbits. Those sheets were cut at the usual accuracy, though in HSE06 without the program's optional refinement.", "definitions": "The Hall tensor R is that of E = (R B) × J, and is negative for electrons. Its mean is a third of its trace. The Hall density is 1/|eR|, from that mean, and counts the carriers only for a single round pocket. ρλ is the resistivity times an equal path, and its mean is that of the mean conductivity. The Hall mobility is the size of the mean R over the mean resistivity, so in an anisotropic metal it mixes directions. It's left out where the anisotropy is extreme, or puts it above the mobility for every choice of axes. The ballistic conductance is per area of the named plane. x lies along a, y in the plane of a and b, and z at right angles to both.", "tests": "Our tests, as shares of a Hall tensor's largest component (or of 0.5e-10 m³/C, if that is more), for assumed scattering: in the main method, finer meshes and sheets moved about 4,000 metals' tensors at 0 K by a median 0.3%, about one in 100 by over 10%, and the worst by 56%. Our own sum over the triangles stands in for the orbits where the usual sheets failed, where ρλ differs over tenfold between directions, or where the tensors at 0 and 295 K lie very far apart. In PBEsol, VASP with BoltzTraP2 repeated 131 cells of up to 8 atoms within a median 2.5% for equal paths and 5% for equal times, though a tenth were over about 20% off, and the worst 73%. The finer settings moved the mean transverse magnetoresistance at 100 T nm by a median 0.3% of itself and up to 20%, where it's over 0.001%. HSE06's k-mesh is twice as coarse as the others', and neither it nor the phonons' meshes were tested.", "lab_check": "Our Hall coefficients missed their lab check, which was fixed beforehand for equal paths. In 15 nonmagnetic compounds at room temperature, two of them silicides and none an aluminide, the main method's differed from the measured ones by a median 59%, with one sign wrong, and 5 of 14 elements' signs were wrong too. For equal times the compounds' differed by 57%, with no sign wrong. With the phonons' own scattering they differed by 39%, with no sign wrong, in the 14 that gave a value. Most of the measurements are of films or were read off figures, and three doubtful ones were left out. Other studies of three of our worst misses, which we looked for only afterwards, differ from those used by up to tenfold and lie nearer to ours, so these figures may overstate our errors up to twofold.", "series": ["The Ga–Ta system: Hall coefficients"], "doubts": ["Some of these results are doubtful; see the notes after them."], "with_the_phonons'_scattering": "Its phonons weren't calculated, so its stability is unchecked too.", "Hall_coefficient_at_295_K_for_assumed_scattering_1e-10_m3_C": {"r²SCAN": {"equal_mean_free_paths": {"field along a": 6.82, "field along c": 7.51, "mean": 7.04}, "equal_relaxation_times": {"field along a": 9.57, "field along c": 6.43, "mean": 8.52}}, "PBEsol": {"equal_mean_free_paths": {"field along a": 6.56, "field along c": 8.25, "mean": 7.12}, "equal_relaxation_times": {"field along a": 9.93, "field along c": 8.01, "mean": 9.29}}, "LAK": {"equal_mean_free_paths": {"field along a": 6.33, "field along c": 7.05, "mean": 6.57}, "equal_relaxation_times": {"field along a": 8.97, "field along c": 5.38, "mean": 7.78}}, "HSE06": {"equal_mean_free_paths": {"field along a": 6.63, "field along c": 7.06, "mean": 6.77}, "equal_relaxation_times": {"field along a": 9.69, "field along c": 5.95, "mean": 8.44}}, "r²SCAN with spin–orbit coupling": {"equal_mean_free_paths": {"field along a": 5.36, "field along c": 7.49, "mean": 6.07}, "equal_relaxation_times": {"field along a": 8.56, "field along c": 5.08, "mean": 7.4}}}, "its_mean_for_equal_paths": {"sign": "All 5 methods with a value have it positive, though they share that assumption.", "range_across_methods_1e-10_m3_C": 1.05, "as_percent_of_their_mean_size": 16.0}, "from_that_mean": {"r²SCAN": {"sign": "as of holes", "Hall_density_1e22_per_cm3": 0.886, "Hall_density_per_atom": 0.15, "Hall_mobility_for_each_nm_of_path_cm2_V_s": 3.32}, "PBEsol": {"sign": "as of holes", "Hall_density_1e22_per_cm3": 0.876, "Hall_density_per_atom": 0.148, "Hall_mobility_for_each_nm_of_path_cm2_V_s": 3.36}, "LAK": {"sign": "as of holes", "Hall_density_1e22_per_cm3": 0.95, "Hall_density_per_atom": 0.161, "Hall_mobility_for_each_nm_of_path_cm2_V_s": 3.07}, "HSE06": {"sign": "as of holes", "Hall_density_1e22_per_cm3": 0.922, "Hall_density_per_atom": 0.156, "Hall_mobility_for_each_nm_of_path_cm2_V_s": 3.11}, "r²SCAN with spin–orbit coupling": {"sign": "as of holes", "Hall_density_1e22_per_cm3": 1.03, "Hall_density_per_atom": 0.174, "Hall_mobility_for_each_nm_of_path_cm2_V_s": 2.66}}, "by_band_in_r²SCAN_for_equal_paths": {"about": "The bands near the Fermi level, upwards in energy, but for those with next to no part. Two that a screw axis sticks together on a face of the zone count as one.", "bands": [{"percent_of_the_conductivity": 0.2, "part_of_the_mean_Hall_coefficient_1e-10_m3_C": 0.153}, {"percent_of_the_conductivity": 18.2, "part_of_the_mean_Hall_coefficient_1e-10_m3_C": 3.73}, {"percent_of_the_conductivity": 81.5, "part_of_the_mean_Hall_coefficient_1e-10_m3_C": 3.3}, {"percent_of_the_conductivity": 0.1, "part_of_the_mean_Hall_coefficient_1e-10_m3_C": -0.136}]}, "magnetoresistance": {"about": "The rise of the resistivity in a field, in % and to no finer than 0.001, for equal paths. It depends only on the field times the path. A mean is over fields and currents along x, y and z. These values have no lab check.", "transverse_mean": {"r²SCAN": {"100 T nm": 2.6, "1000 T nm": 59.0}, "PBEsol": {"100 T nm": 2.8, "1000 T nm": 61.0}, "LAK": {"100 T nm": 2.5, "1000 T nm": 58.0}, "HSE06": {"100 T nm": 2.4, "1000 T nm": 57.0}, "r²SCAN with spin–orbit coupling": {"100 T nm": 2.1, "1000 T nm": 57.0}}, "longitudinal_mean": {"r²SCAN": {"100 T nm": 1.5, "1000 T nm": 23.0}, "PBEsol": {"100 T nm": 1.5, "1000 T nm": 21.0}, "LAK": {"100 T nm": 1.4, "1000 T nm": 23.0}, "HSE06": {"100 T nm": 1.4, "1000 T nm": 23.0}, "r²SCAN with spin–orbit coupling": {"100 T nm": 0.86, "1000 T nm": 16.0}}, "in_r²SCAN_at_100_T_nm": {"field along x": {"current along x": 1.8, "current along y": 3.3, "current along z": 2.9}, "field along y": {"current along x": 3.3, "current along y": 1.8, "current along z": 2.9}, "field along z": {"current along x": 1.6, "current along y": 1.7, "current along z": 0.93}}}, "Fermi_surface": {"r²SCAN": {"rho_lambda_1e-16_ohm_m2": {"along a": 23.8, "along c": 17.5, "mean": 21.3}, "mean_speed_1e5_m_s": 3.66, "ballistic_conductance_1e15_S_m2": {"(0001)": 0.386, "(10-10)": 0.323, "(11-20)": 0.323, "(10-11)": 0.378}}, "PBEsol": {"rho_lambda_1e-16_ohm_m2": {"along a": 24.5, "along c": 16.7, "mean": 21.2}, "mean_speed_1e5_m_s": 3.23, "ballistic_conductance_1e15_S_m2": {"(0001)": 0.399, "(10-10)": 0.314, "(11-20)": 0.316, "(10-11)": 0.385}}, "LAK": {"rho_lambda_1e-16_ohm_m2": {"along a": 23.3, "along c": 18.3, "mean": 21.4}, "mean_speed_1e5_m_s": 3.94, "ballistic_conductance_1e15_S_m2": {"(0001)": 0.376, "(10-10)": 0.328, "(11-20)": 0.327, "(10-11)": 0.371}}, "HSE06": {"rho_lambda_1e-16_ohm_m2": {"along a": 23.7, "along c": 18.7, "mean": 21.8}, "mean_speed_1e5_m_s": 4.45, "ballistic_conductance_1e15_S_m2": {"(0001)": 0.37, "(10-10)": 0.322, "(11-20)": 0.322, "(10-11)": 0.364}}, "r²SCAN with spin–orbit coupling": {"rho_lambda_1e-16_ohm_m2": {"along a": 25.3, "along c": 19.1, "mean": 22.8}, "mean_speed_1e5_m_s": 3.21, "ballistic_conductance_1e15_S_m2": {"(0001)": 0.355, "(10-10)": 0.301, "(11-20)": 0.303, "(10-11)": 0.351}}}, "at_0_K": {"Hall_coefficient_1e-10_m3_C": {"r²SCAN": {"equal_mean_free_paths": {"field along a": 8.96, "field along c": 8.01, "mean": 8.65}, "equal_relaxation_times": {"field along a": 8.39, "field along c": 6.04, "mean": 7.61}}}, "largest_change_of_a_component_with_finer_meshes_and_sheets_in_r²SCAN": {"equal_mean_free_paths": {"1e-10_m3_C": 0.096, "percent_of_the_largest_component": 1.1}, "equal_relaxation_times": {"1e-10_m3_C": 0.034, "percent_of_the_largest_component": 0.4}}}, "copper_calculated_likewise": {"Hall_coefficient_at_295_K_1e-10_m3_C": {"with_the_phonons'_scattering": {"r²SCAN": -0.399, "PBEsol": -0.389, "RPBE": -0.477}, "equal_mean_free_paths": {"r²SCAN": -0.357, "PBEsol": -0.358, "LAK": -0.35, "HSE06": -0.375}, "equal_relaxation_times": {"r²SCAN": -0.452, "PBEsol": -0.453, "LAK": -0.444, "HSE06": -0.472}}, "transverse_magnetoresistance_at_100_T_nm_percent": {"r²SCAN": 0.027, "PBEsol": 0.027, "LAK": 0.027, "HSE06": 0.028}}, "structure_in_r²SCAN": {"conventional_cell": {"lengths_A": [8.8816, 8.8816, 5.4438], "angles_deg": [90.0, 90.0, 120.0]}, "primitive_vectors_A": [[8.8816, 0.0, 0.0], [-4.4408, 7.6917, 0.0], [0.0, 0.0, 5.4438]], "fractional_sites": [["Ta", 0.5, 0.0, 0.0], ["Ta", 0.0, 0.5, 0.0], ["Ta", 0.5, 0.5, 0.0], ["Ta", 0.5, 0.0, 0.5], ["Ta", 0.0, 0.5, 0.5], ["Ta", 0.5, 0.5, 0.5], ["Ta", 0.1528, 0.3055, 0.25], ["Ta", 0.6945, 0.8472, 0.25], ["Ta", 0.1528, 0.8472, 0.25], ["Ta", 0.8472, 0.6945, 0.75], ["Ta", 0.3055, 0.1528, 0.75], ["Ta", 0.8472, 0.1528, 0.75], ["Ga", 0.0, 0.0, 0.0], ["Ga", 0.0, 0.0, 0.5], ["Ga", 0.3333, 0.6667, 0.25], ["Ga", 0.6667, 0.3333, 0.75], ["Ga", 0.7944, 0.5889, 0.25], ["Ga", 0.4111, 0.2056, 0.25], ["Ga", 0.7944, 0.2056, 0.25], ["Ga", 0.2056, 0.4111, 0.75], ["Ga", 0.5889, 0.7944, 0.75], ["Ga", 0.2056, 0.7944, 0.75]]}, "notes_on_the_results": {"doubts": ["In HSE06 the program warned of a possible lower state, with a gap or unpaired spins, though true metals can get that warning too. None was searched for."]}, "run_times": ["r²SCAN relaxation of the crystal, with a search for lower electronic states, in our DFT code (22 atoms): 196 s on 32 vCPUs (AMD EPYC).", "r²SCAN Fermi sheets at 295 K, with their orbits in a magnetic field, in our DFT code, in which at least one calculation stopped for want of memory: 165 s on 16 vCPUs (AMD EPYC 9755).", "r²SCAN Fermi sheets at 295 K, with their orbits in a magnetic field, in our DFT code (22 atoms): 272 s on 16 vCPUs (AMD EPYC 9755).", "r²SCAN Fermi sheets at 0 K, with their orbits in a magnetic field, in our DFT code, 2 runs (22 atoms): 56 to 197 s each on 16 vCPUs (AMD EPYC, Intel Xeon).", "PBEsol Fermi sheets at 295 K, with their orbits in a magnetic field, in our DFT code, in which at least one calculation stopped for want of memory: 208 s on 16 vCPUs (Intel Xeon).", "PBEsol Fermi sheets at 295 K, with their orbits in a magnetic field, in our DFT code (22 atoms): 194 s on 16 vCPUs (Intel Xeon).", "LAK Fermi sheets at 295 K, with their orbits in a magnetic field, in our DFT code, in which at least one calculation stopped for want of memory: 92 s on 16 vCPUs (AMD EPYC).", "LAK Fermi sheets at 295 K, with their orbits in a magnetic field, in our DFT code (22 atoms): 165 s on 16 vCPUs (AMD EPYC 9755).", "HSE06 Fermi sheets at 295 K, with their orbits in a magnetic field, in our DFT code, in which at least one calculation stopped for want of memory: 486 s on 16 vCPUs (AMD EPYC 9755).", "HSE06 Fermi sheets at 295 K, with their orbits in a magnetic field, in our DFT code (22 atoms): 124 s on 16 vCPUs (AMD EPYC).", "r²SCAN with spin–orbit coupling Fermi sheets at 295 K, with their orbits in a magnetic field, in our DFT code, in which at least one calculation stopped for want of memory: 1,329 s on 16 vCPUs (Intel Xeon).", "r²SCAN with spin–orbit coupling Fermi sheets at 295 K, with their orbits in a magnetic field, in our DFT code (22 atoms): 150 s on 16 vCPUs (AMD EPYC 9R45).", "r²SCAN Fermi sheets at 295 K, for the sum over their triangles, in our DFT code, in which at least one calculation stopped for want of memory: 131 s on 16 vCPUs (Intel Xeon).", "r²SCAN Fermi sheets at 295 K, for the sum over their triangles, in our DFT code, in which at least one calculation stopped for want of memory: 177 s on 32 vCPUs (Intel Xeon).", "r²SCAN Fermi sheets at 295 K, for the sum over their triangles, in our DFT code (22 atoms): 611 s on 32 vCPUs (AMD EPYC).", "PBEsol Fermi sheets at 295 K, for the sum over their triangles, in our DFT code, in which at least one calculation stopped for want of memory, 2 runs: 67 to 136 s each on 16 vCPUs (AMD EPYC, Intel Xeon).", "PBEsol Fermi sheets at 295 K, for the sum over their triangles, in our DFT code, in which at least one calculation stopped for want of memory, 2 runs: 68 to 202 s each on 32 vCPUs (AMD EPYC).", "PBEsol Fermi sheets at 295 K, for the sum over their triangles, in our DFT code, 2 runs (22 atoms): 278 to 639 s each on 32 vCPUs (AMD EPYC).", "LAK Fermi sheets at 295 K, for the sum over their triangles, in our DFT code, in which at least one calculation stopped for want of memory, 2 runs: 132 to 146 s each on 16 vCPUs (Intel Xeon).", "LAK Fermi sheets at 295 K, for the sum over their triangles, in our DFT code, in which at least one calculation stopped for want of memory, 2 runs: 73 to 133 s each on 32 vCPUs (AMD EPYC, Intel Xeon).", "LAK Fermi sheets at 295 K, for the sum over their triangles, in our DFT code, 2 runs (22 atoms): 357 to 869 s each on 32 vCPUs (AMD EPYC, Intel Xeon).", "HSE06 Fermi sheets at 295 K, for the sum over their triangles, in our DFT code, in which at least one calculation stopped for want of memory: 290 s on 16 vCPUs (Intel Xeon).", "HSE06 Fermi sheets at 295 K, for the sum over their triangles, in our DFT code (22 atoms): 222 s on 32 vCPUs (AMD EPYC).", "r²SCAN with spin–orbit coupling Fermi sheets at 295 K, for the sum over their triangles, in our DFT code, in which at least one calculation stopped for want of memory, 2 runs: 290 to 614 s each on 16 vCPUs (AMD EPYC).", "r²SCAN with spin–orbit coupling Fermi sheets at 295 K, for the sum over their triangles, in our DFT code, 2 runs (22 atoms): 698 to 2,314 s each on 32 vCPUs (Intel Xeon)."]}